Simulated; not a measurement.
{"formula": "Rb2Bi2(SeO3)3F2", "space_group": "Cm", "property": "refractive index and optical absorption", "method": {"name": "r²SCAN by independent particles, moved to HSE06's gap, without excitons, local fields, phonons or spin–orbit coupling", "program": "dft", "known_error": "In our tests on 54 crystals with direct gaps over 1.2 eV, it missed the refractive index measured below the gap by 3% on average, while Abbe numbers were about a quarter too high, and absorption near the edge was often only half the measured."}, "notes": ["If p, d or f levels of Bi form a band edge, spin–orbit coupling mixes them, which can brighten a weak or forbidden transition, though not one that parity forbids, and can shrink the spread between polarisations.", "The onsets share the error of HSE06's gap. In our tests on 56 compounds of Tl, Pb or Bi, HSE06 without spin–orbit coupling missed the measured gap by 0.5 eV on average, and was usually too wide.", "Coordinates of k are in the reciprocal axes of the conventional cell.", "The remaining notes are on the crystal's structure and ground state.", "With spin–orbit coupling a gap in r²SCAN is usually too narrow, so it needn't be nearer the real one than the gap without."], "caution": "Some of these results are doubtful; see the notes after them.", "values": {"refractive_index_at_long_wavelengths": 1.9, "electronic_permittivity": 3.62, "refractive_index_at_589_nm": 1.95, "refractive_index_at_589_nm_by_polarisation": {"at 37° from a": 1.89, "at 40° from c": 1.96, "along b": 1.99}, "birefringence_at_long_wavelengths": 0.086, "birefringence_at_589_nm": 0.094, "abbe_number": 28, "onset_of_direct_absorption_at_1_per_μm_eV": 4.9, "onset_above_band_gap_eV": 0.37, "onset_of_direct_absorption_at_10_per_μm_eV": 5.07, "direct_absorption_at_589_nm_per_μm": 0, "efficiency_of_an_ideal_solar_cell_0.5_μm_thick_by_direct_absorption_percent": 0.0}, "structure": {"cell": {"a": 13.189, "b": 5.971, "c": 7.719, "beta": 92.91}, "sites": [["Rb", "2a", 0, 0, 0], ["Rb", "2a", 0.4246, 0, 0.3419], ["Bi", "2a", 0.1151, 0, 0.5226], ["Bi", "2a", 0.7115, 0, 0.1821], ["Se", "2a", 0.3088, 0, 0.8973], ["Se", "2a", 0.6117, 0, 0.7498], ["Se", "2a", 0.8432, 0, 0.5623], ["O", "2a", 0.1878, 0, 0.8135], ["O", "2a", 0.5843, 0, 0.9635], ["O", "2a", 0.9415, 0, 0.4246], ["O", "4b", 0.0378, 0.2849, 0.6683], ["O", "4b", 0.2723, 0.2842, 0.4775], ["O", "4b", 0.3092, 0.2237, 0.0357], ["F", "4b", 0.0973, 0.2522, 0.2669]], "relaxed_in": "r²SCAN", "starting_structure": "a measured one from the Crystallography Open Database"}, "ground_state": {"method": "r²SCAN", "program": "dft", "energy_above_hull_meV_per_atom": 0, "magnetic_order": "none"}, "notes_on_the_results": {"notes": ["Every transition is moved up by 0.75 eV, which makes the least direct gap 4.55 eV, as in HSE06. That is also its band gap, to within 0.02 eV.", "The transition across r²SCAN's least direct gap, at the zone-boundary point k = (1, 0, 0), is weak: its Kane energy 2|p|²/m is 0.11 eV, as a mean over polarisations. The first transition at that point whose mean Kane energy is 1 eV or more lies 0.47 eV higher.", "Direct absorption that is under 1 per μm, but can still matter in a thick piece, begins at the least direct gap of 4.55 eV.", "Some polarisation reaches 1 per μm at 4.86 eV, and at 5.00 eV all of them do, a spread of 0.14 eV. The first polarisation lies at 5° from a and the last at 4° from c, 78° apart.", "Up to 12 eV, the mean ε₂, smoothed, has a peak of 4.9 at 6.7 eV.", "Spin–orbit coupling, which is left out, narrows the least direct gap by 0.69 eV, and may move the onsets by as much.", "The remaining notes are on the crystal's structure and ground state.", "Without spin–orbit coupling, a wide gap in r²SCAN of an oxide of Bi is typically within about 10% of the measured edge of absorption."]}, "run_times": {"this_property": ["HSE06 single point with band energies (18 atoms, 30 k-points, bands at 6 k-points): 57 s on 16 vCPUs (AMD EPYC).", "r²SCAN single point with independent-particle optics, 2 runs (18 atoms, 60 k-points): 39 s (1 k-point for the optics, 34 empty bands) and 9.3 min (62 empty bands) on 4 vCPUs (AMD EPYC).", "Together these used 55 vCPU-minutes."]}}